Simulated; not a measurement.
{"series": "Responses to fields and strains: Fluorite oxides with 2 N on anion sites and 1 anion vacancy, in a cell of 32 formula units, as a (111) film at 0% strain", "what_changes": "the host", "about": "These values are gathered from the members' own records, and the series may have further members that aren't given here. A pair of members is compared in the methods that have both. The methods disagree on it if two put it in opposite orders, each by more than any stated margin, and it's otherwise too close to tell if one is within that margin. Signs are counted likewise. A percentage is null where the mean size is within the margin. Agreement between methods doesn't show that they're right.", "quantities": [{"quantity": "the polar phase's static permittivity normal to the film", "methods_and_checks": ["DFT, for one domain at 0 K, from structures that the learned potential PET-MAD proposed. Each functional has its own relaxations. Against measurements, the static permittivity of stress-free cells in r²SCAN+rVV10 had errors of −31 to +145% (8 values) in HfO2 and its alloys and −11 to +27% (6 values) in ZrO2 and its alloys."], "members": [{"member": "Hf0.5Zr0.5O2", "r²SCAN+rVV10": 22.7, "r²SCAN": 23.4, "PBEsol": 24.0, "LDA": 22.7}, {"member": "HfO2", "r²SCAN+rVV10": 20.8, "r²SCAN": 21.4, "PBEsol": 22.1, "LDA": 21.0}, {"member": "ZrO2", "r²SCAN+rVV10": 25.5, "r²SCAN": 26.3, "PBEsol": 26.8, "LDA": 25.0}], "agreement": {"margin": 0.2, "all methods": {"on_each_member's_sign": {"agree": 3, "disagree": 0}, "on_each_pair's_order": {"agree": 3, "disagree": 0}}, "r²SCAN against r²SCAN+rVV10": {"on_each_member's_sign": {"agree": 3, "disagree": 0}, "on_each_pair's_order": {"agree": 3, "disagree": 0}, "mean_difference": 0.7, "mean_absolute_difference_as_percent_of_the_mean_size": 3.0, "mean_absolute_difference_in_changes_between_members_as_percent_of_their_mean_size": 4.3}, "PBEsol against r²SCAN+rVV10": {"on_each_member's_sign": {"agree": 3, "disagree": 0}, "on_each_pair's_order": {"agree": 3, "disagree": 0}, "mean_difference": 1.3, "mean_absolute_difference_as_percent_of_the_mean_size": 5.7, "mean_absolute_difference_in_changes_between_members_as_percent_of_their_mean_size": 0.0}, "LDA against r²SCAN+rVV10": {"on_each_member's_sign": {"agree": 3, "disagree": 0}, "on_each_pair's_order": {"agree": 3, "disagree": 0}, "mean_difference": -0.1, "mean_absolute_difference_as_percent_of_the_mean_size": 1.0, "mean_absolute_difference_in_changes_between_members_as_percent_of_their_mean_size": 14.9}}}, {"quantity": "the polar phase's e33, in C/m²", "methods_and_checks": ["DFT, for one domain at 0 K, from structures that the learned potential PET-MAD proposed. Each functional has its own relaxations. Signs are for an axis along the polarisation, as counted from the fluorite structure. This quantity wasn't checked against measurements in HfO2 or ZrO2."], "members": [{"member": "Hf0.5Zr0.5O2", "r²SCAN+rVV10": -1.17, "r²SCAN": -1.04, "PBEsol": -1.12, "LDA": -1.27}, {"member": "HfO2", "r²SCAN+rVV10": -1.13, "r²SCAN": -1.02, "PBEsol": -1.08, "LDA": -1.2}, {"member": "ZrO2", "r²SCAN+rVV10": -1.3, "r²SCAN": -1.13, "PBEsol": -1.23, "LDA": -1.43}], "agreement": {"margin": 0.015, "all methods": {"on_each_member's_sign": {"agree": 3, "disagree": 0}, "on_each_pair's_order": {"agree": 3, "disagree": 0}}, "r²SCAN against r²SCAN+rVV10": {"on_each_member's_sign": {"agree": 3, "disagree": 0}, "on_each_pair's_order": {"agree": 3, "disagree": 0}, "mean_difference": 0.137, "mean_absolute_difference_as_percent_of_the_mean_size": 11.4, "mean_absolute_difference_in_changes_between_members_as_percent_of_their_mean_size": 35.3}, "PBEsol against r²SCAN+rVV10": {"on_each_member's_sign": {"agree": 3, "disagree": 0}, "on_each_pair's_order": {"agree": 3, "disagree": 0}, "mean_difference": 0.0567, "mean_absolute_difference_as_percent_of_the_mean_size": 4.7, "mean_absolute_difference_in_changes_between_members_as_percent_of_their_mean_size": 11.8}, "LDA against r²SCAN+rVV10": {"on_each_member's_sign": {"agree": 3, "disagree": 0}, "on_each_pair's_order": {"agree": 3, "disagree": 0}, "mean_difference": -0.1, "mean_absolute_difference_as_percent_of_the_mean_size": 8.3, "mean_absolute_difference_in_changes_between_members_as_percent_of_their_mean_size": 35.3}}}, {"quantity": "the polar phase's d33 with its plane clamped, in pm/V", "methods_and_checks": ["DFT, for one domain at 0 K, from structures that the learned potential PET-MAD proposed. Each functional has its own relaxations. Signs are for an axis along the polarisation, as counted from the fluorite structure. This quantity wasn't checked against measurements in HfO2 or ZrO2."], "members": [{"member": "Hf0.5Zr0.5O2", "r²SCAN+rVV10": -1.63, "r²SCAN": -1.82, "PBEsol": -1.56, "LDA": -1.26}, {"member": "HfO2", "r²SCAN+rVV10": -1.41, "r²SCAN": -1.61, "PBEsol": -1.39, "LDA": -1.1}, {"member": "ZrO2", "r²SCAN+rVV10": -1.79, "r²SCAN": -1.98, "PBEsol": -1.63, "LDA": -1.29}], "agreement": {"margin": 0.05, "all methods": {"on_each_member's_sign": {"agree": 3, "disagree": 0}, "on_each_pair's_order": {"agree": 2, "disagree": 0, "too_close_to_tell": 1}}, "r²SCAN against r²SCAN+rVV10": {"on_each_member's_sign": {"agree": 3, "disagree": 0}, "on_each_pair's_order": {"agree": 3, "disagree": 0}, "mean_difference": -0.193, "mean_absolute_difference_as_percent_of_the_mean_size": 12.0, "mean_absolute_difference_in_changes_between_members_as_percent_of_their_mean_size": 2.6}, "PBEsol against r²SCAN+rVV10": {"on_each_member's_sign": {"agree": 3, "disagree": 0}, "on_each_pair's_order": {"agree": 3, "disagree": 0}, "mean_difference": 0.0833, "mean_absolute_difference_as_percent_of_the_mean_size": 5.2, "mean_absolute_difference_in_changes_between_members_as_percent_of_their_mean_size": 36.8}, "LDA against r²SCAN+rVV10": {"on_each_member's_sign": {"agree": 3, "disagree": 0}, "on_each_pair's_order": {"agree": 2, "disagree": 0, "too_close_to_tell": 1}, "mean_difference": 0.393, "mean_absolute_difference_as_percent_of_the_mean_size": 24.4, "mean_absolute_difference_in_changes_between_members_as_percent_of_their_mean_size": 50.0}}}, {"quantity": "the tetragonal phase's static permittivity normal to the film, with its fourfold axis at about 55° to the film's normal", "methods_and_checks": ["DFT, for one domain at 0 K, from structures that the learned potential PET-MAD proposed. Each functional has its own relaxations. Against measurements, the static permittivity of stress-free cells in r²SCAN+rVV10 had errors of −31 to +145% (8 values) in HfO2 and its alloys and −11 to +27% (6 values) in ZrO2 and its alloys."], "members": [{"member": "Hf0.5Zr0.5O2", "note": "In r²SCAN the tetragonal cell has distorted with the cell's own period, and only 61% of the Hf and Zr that could have eight bonds keep them. That can halve its permittivity. The other methods are in a less distorted form. The tetragonal phase's ions don't respond linearly to fields of ±1 MV/cm in r²SCAN+rVV10, so its linear values may hold only for much smaller ones.", "r²SCAN+rVV10": 64.6, "r²SCAN": 43.4, "PBEsol": 75.0, "LDA": 42.9}, {"member": "HfO2", "note": "In every method the tetragonal cell has distorted with the cell's own period, and only 54 to 64% of the Hf and Zr that could have eight bonds keep them. That can halve its permittivity.", "r²SCAN+rVV10": 33.4, "r²SCAN": 34.4, "PBEsol": 33.7, "LDA": 32.4}, {"member": "ZrO2", "r²SCAN+rVV10": 43.1, "r²SCAN": 48.7, "PBEsol": 45.4, "LDA": 37.4}], "agreement": {"margin": 0.4, "all methods": {"on_each_member's_sign": {"agree": 3, "disagree": 0}, "on_each_pair's_order": {"agree": 2, "disagree": 1}}, "r²SCAN against r²SCAN+rVV10": {"on_each_member's_sign": {"agree": 3, "disagree": 0}, "on_each_pair's_order": {"agree": 2, "disagree": 1}, "mean_difference": -4.87, "mean_absolute_difference_as_percent_of_the_mean_size": 19.7, "mean_absolute_difference_in_changes_between_members_as_percent_of_their_mean_size": 85.9}, "PBEsol against r²SCAN+rVV10": {"on_each_member's_sign": {"agree": 3, "disagree": 0}, "on_each_pair's_order": {"agree": 3, "disagree": 0}, "mean_difference": 4.33, "mean_absolute_difference_as_percent_of_the_mean_size": 9.2, "mean_absolute_difference_in_changes_between_members_as_percent_of_their_mean_size": 32.4}, "LDA against r²SCAN+rVV10": {"on_each_member's_sign": {"agree": 3, "disagree": 0}, "on_each_pair's_order": {"agree": 3, "disagree": 0}, "mean_difference": -9.47, "mean_absolute_difference_as_percent_of_the_mean_size": 20.1, "mean_absolute_difference_in_changes_between_members_as_percent_of_their_mean_size": 66.3}}}, {"quantity": "the monoclinic phase's static permittivity normal to the film, with its long axis (when stress-free) at about 55° to the film's normal, its twofold axis at about 55° to the film's normal and the normal within its acute angle", "methods_and_checks": ["DFT, for one domain at 0 K, from structures that the learned potential PET-MAD proposed. Each functional has its own relaxations. Against measurements, the static permittivity of stress-free cells in r²SCAN+rVV10 had errors of −31 to +145% (8 values) in HfO2 and its alloys and −11 to +27% (6 values) in ZrO2 and its alloys."], "members": [{"member": "Hf0.5Zr0.5O2", "note": "In every method the monoclinic cell lies 28 to 32% of the way from the pure phase to the tetragonal phase, so its permittivity can be far from an undistorted one's.", "r²SCAN+rVV10": 21.3, "r²SCAN": 21.5, "PBEsol": 21.8, "LDA": 20.9}, {"member": "HfO2", "note": "In every method the monoclinic cell lies 25 to 27% of the way from the pure phase to the tetragonal phase, so its permittivity can be far from an undistorted one's.", "r²SCAN+rVV10": 21.5, "r²SCAN": 22.1, "PBEsol": 22.3, "LDA": 20.9}, {"member": "ZrO2", "note": "In every method the monoclinic cell lies 32 to 38% of the way from the pure phase to the tetragonal phase, so its permittivity can be far from an undistorted one's.", "r²SCAN+rVV10": 25.4, "r²SCAN": 24.9, "PBEsol": 25.2}], "agreement": {"margin": 0.2, "all methods": {"on_each_member's_sign": {"agree": 3, "disagree": 0}, "on_each_pair's_order": {"agree": 2, "disagree": 0, "too_close_to_tell": 1}}, "r²SCAN against r²SCAN+rVV10": {"on_each_member's_sign": {"agree": 3, "disagree": 0}, "on_each_pair's_order": {"agree": 2, "disagree": 0, "too_close_to_tell": 1}, "mean_difference": 0.1, "mean_absolute_difference_as_percent_of_the_mean_size": 1.9, "mean_absolute_difference_in_changes_between_members_as_percent_of_their_mean_size": 26.8}, "PBEsol against r²SCAN+rVV10": {"on_each_member's_sign": {"agree": 3, "disagree": 0}, "on_each_pair's_order": {"agree": 2, "disagree": 0, "too_close_to_tell": 1}, "mean_difference": 0.367, "mean_absolute_difference_as_percent_of_the_mean_size": 2.2, "mean_absolute_difference_in_changes_between_members_as_percent_of_their_mean_size": 24.4}, "LDA against r²SCAN+rVV10": {"on_each_member's_sign": {"agree": 2, "disagree": 0}, "on_each_pair's_order": {"agree": 0, "disagree": 0, "too_close_to_tell": 1}, "mean_difference": -0.5, "mean_absolute_difference_as_percent_of_the_mean_size": 2.3, "mean_absolute_difference_in_changes_between_members_as_percent_of_their_mean_size": null}}}]}